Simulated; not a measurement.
{"series": "Al–F pairs in conductors", "what_changes": "the host", "about": "These values are gathered from the members' own records, and the series may have further members that aren't given here. A pair of members is compared in the methods that have both. The methods disagree on it if two put it in opposite orders, each by more than any stated margin, and it's otherwise too close to tell if one is within that margin. Signs are counted likewise. A percentage is null where the mean size is within the margin. Agreement between methods doesn't show that they're right.", "quantities": [{"quantity": "the greatest binding energy among the forms calculated, positive where the two attract, in eV", "methods_and_checks": ["Plane-wave PAW DFT in VASP 6.6.1, at 0 K and with no zero-point energy, in one periodic supercell of the ideal crystal. The learned potential PET-MAD proposed starts, and r²SCAN relaxed them. PBEsol and RPBE are single points on those structures, scaled to each one's own volume, and might themselves prefer others. All three share r²SCAN's corrections for a denser k-mesh and for elastic images. Against five measured pairs of substitutional metals in Cu and Ag, r²SCAN's mean error is 0.03 eV (29%), and it missed our mark on their differences, so close members may be out of order. It binds six measured pairs with interstitial guests in Nb and Ta 8 to 80% too weakly, which met our mark for two interstitials, and missed it for an interstitial with a substitutional guest. Compounds haven't been checked. In three tests in Al and Cu, a larger cell moved r²SCAN's values by 0.001 to 0.08 eV (2 to 60%)."], "members": [{"member": "Cu, with Al (in place of Cu) and F (in place of Cu)", "note": "r²SCAN's are 1.80 Å apart.", "r²SCAN": 0.453, "PBEsol": 0.445, "RPBE": 0.49}, {"member": "Ir, with Al (in place of Ir) and F (off-centre in a vacancy of Ir)", "note": "r²SCAN's are 1.81 Å apart. Its own record lists doubts.", "r²SCAN": 1.007, "PBEsol": 0.883, "RPBE": 0.912}, {"member": "Mo, with Al (in place of Mo) and F (off-centre in a vacancy of Mo)", "note": "r²SCAN's are 2.45 Å apart. Its own record lists doubts.", "r²SCAN": 0.236, "PBEsol": 0.294, "RPBE": 0.255}, {"member": "Ru, with Al (in place of Ru) and F (off-centre in a vacancy of Ru)", "note": "r²SCAN's are 1.86 Å apart. Its own record lists doubts.", "r²SCAN": 0.761, "PBEsol": 0.755, "RPBE": 0.73}], "agreement": {"margin": 0.02, "all methods": {"on_each_member's_sign": {"agree": 4, "disagree": 0}, "on_each_pair's_order": {"agree": 6, "disagree": 0}}, "PBEsol against r²SCAN": {"on_each_member's_sign": {"agree": 4, "disagree": 0}, "on_each_pair's_order": {"agree": 6, "disagree": 0}, "mean_difference": -0.02, "mean_absolute_difference_as_percent_of_the_mean_size": 8.0, "mean_absolute_difference_in_changes_between_members_as_percent_of_their_mean_size": 20.9}, "RPBE against r²SCAN": {"on_each_member's_sign": {"agree": 4, "disagree": 0}, "on_each_pair's_order": {"agree": 6, "disagree": 0}, "mean_difference": -0.0175, "mean_absolute_difference_as_percent_of_the_mean_size": 7.4, "mean_absolute_difference_in_changes_between_members_as_percent_of_their_mean_size": 17.0}}}, {"quantity": "the binding energy of the closest form calculated (r²SCAN's lowest of any within 0.15 Å of the least distance), positive where the two attract, in eV", "methods_and_checks": ["Plane-wave PAW DFT in VASP 6.6.1, at 0 K and with no zero-point energy, in one periodic supercell of the ideal crystal. The learned potential PET-MAD proposed starts, and r²SCAN relaxed them. PBEsol and RPBE are single points on those structures, scaled to each one's own volume, and might themselves prefer others. All three share r²SCAN's corrections for a denser k-mesh and for elastic images. Against five measured pairs of substitutional metals in Cu and Ag, r²SCAN's mean error is 0.03 eV (29%), and it missed our mark on their differences, so close members may be out of order. It binds six measured pairs with interstitial guests in Nb and Ta 8 to 80% too weakly, which met our mark for two interstitials, and missed it for an interstitial with a substitutional guest. Compounds haven't been checked. In three tests in Al and Cu, a larger cell moved r²SCAN's values by 0.001 to 0.08 eV (2 to 60%)."], "members": [{"member": "Cu, with Al (in place of Cu) and F (in place of Cu)", "note": "r²SCAN's are 1.80 Å apart.", "r²SCAN": 0.453, "PBEsol": 0.445, "RPBE": 0.49}, {"member": "Ir, with Al (in place of Ir) and F (off-centre in a vacancy of Ir)", "note": "r²SCAN's are 1.81 Å apart. Its own record lists doubts.", "r²SCAN": 1.007, "PBEsol": 0.883, "RPBE": 0.912}, {"member": "Mo, with Al (in place of Mo) and F (off-centre in a vacancy of Mo)", "note": "r²SCAN's are 1.99 Å apart. Its own record lists doubts.", "r²SCAN": 0.155, "PBEsol": 0.222, "RPBE": 0.208}, {"member": "Ru, with Al (in place of Ru) and F (off-centre in a vacancy of Ru)", "note": "r²SCAN's are 1.86 Å apart. Its own record lists doubts.", "r²SCAN": 0.761, "PBEsol": 0.755, "RPBE": 0.73}], "agreement": {"margin": 0.02, "all methods": {"on_each_member's_sign": {"agree": 4, "disagree": 0}, "on_each_pair's_order": {"agree": 6, "disagree": 0}}, "PBEsol against r²SCAN": {"on_each_member's_sign": {"agree": 4, "disagree": 0}, "on_each_pair's_order": {"agree": 6, "disagree": 0}, "mean_difference": -0.0177, "mean_absolute_difference_as_percent_of_the_mean_size": 8.6, "mean_absolute_difference_in_changes_between_members_as_percent_of_their_mean_size": 20.1}, "RPBE against r²SCAN": {"on_each_member's_sign": {"agree": 4, "disagree": 0}, "on_each_pair's_order": {"agree": 6, "disagree": 0}, "mean_difference": -0.009, "mean_absolute_difference_as_percent_of_the_mean_size": 9.1, "mean_absolute_difference_in_changes_between_members_as_percent_of_their_mean_size": 17.9}}}]}